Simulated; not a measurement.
{"formula": "Tl2MoI2Cl4", "space_group": "C2/m", "property": "relaxed structure and formation energy", "method": {"name": "r²SCAN+U+rVV10 (U = 2.7 eV on Mo)", "program": "our DFT code", "known_error": "On oxides and halides with a U in our tests, it missed measured formation enthalpies by 0.03 eV per atom and volumes by 2% on average. Its competing phases and elements may have used any of our builds. Put on one zero, their energies agreed within 0.13 meV per atom in nine of ten, but about one magnetic run in fifty ended in another state."}, "notes": ["A learned potential took the relaxation's first steps, and DFT finished it. No distortion of lower symmetry was looked for, except any that an order of spins or orbitals brings, so the crystal may be unstable against one.", "The values with spin–orbit coupling rest on a further run, with no atom moved and the spins started along c. All the others leave it out. In our tests on six compounds, our DFT code and VASP differed by 0.01 eV per atom on average in the coupling's effect on the formation energy.", "The hull is built from a list of measured and predicted phases of these elements, in the same method. Most of those were relaxed by a learned potential and then loosely by DFT, which in a few left the potential's cell as it was.", "The energies of the metals with a U, and of O₂, F₂ and Cl₂, each have a shift that is fitted to measured formation enthalpies.", "The formation energy is relative to hcp Tl, Mo's fitted energy, solid I₂ and Cl₂'s fitted energy.", "Our list of phases has no other structure of this formula, so none was compared.", "Its gap is called direct or indirect in the zone of the magnetic cell, which is twice as large as the crystal's primitive cell and folds its bands.", "r²SCAN+U+rVV10 can choose the wrong magnetic order, or give one to a crystal that really has none."], "caution": "Some of these results are doubtful; see the notes after them.", "values": {"formation_energy_eV_per_atom": -0.945, "energy_above_hull_meV_per_atom": 72, "band_gap_eV": 0.55, "gap_is_direct": false, "least_direct_gap_eV": 0.73, "density_g_per_cm3": 5.46, "volume_Å3_per_atom": 30.45, "magnetic_order": "antiferromagnetic", "kind_of_order_is_decided_in_this_method": true, "net_moment_μB_per_formula_unit": 0.0, "formation_energy_with_spin_orbit_eV_per_atom": -0.902, "band_gap_with_spin_orbit_eV": 0.49, "dimensions_of_bonding": 3, "is_polar": false, "nearest_neighbours_Å": {"Mo–Cl": 2.38, "Mo–I": 2.8, "Tl–Cl": 3.37}, "neighbours": {"Tl": "4 Cl (2 at 3.37 and 2 at 3.39 Å) and 4 I (1 at 3.51, 2 at 3.58 and 1 at 3.60 Å) [4 more Cl at 4.05 to 4.10 Å]", "Mo": "4 Cl at 2.38 Å and 2 I at 2.80 Å [MoCl₄I₂ octahedron]", "I": "1 Mo at 2.80 Å and 4 Tl (1 at 3.51, 2 at 3.58 and 1 at 3.60 Å)", "Cl": "1 Mo at 2.38 Å and 2 Tl at 3.37 and 3.39 Å"}, "lowest_mixture_of_other_formulas": [{"formula": "Tl3Mo2Cl9", "space_group": "R3m", "share_of_atoms": 0.518, "formation_energy_eV_per_atom": -1.269, "structure_is_from": "our own calculations"}, {"formula": "TlI3", "space_group": "Pnma", "share_of_atoms": 0.222, "formation_energy_eV_per_atom": -0.383, "structure_is_from": "the Materials Project"}, {"formula": "MoCl3", "space_group": "C2/m", "share_of_atoms": 0.148, "formation_energy_eV_per_atom": -1.308, "structure_is_from": "the Materials Project"}, {"formula": "TlI", "space_group": "Cmcm", "share_of_atoms": 0.111, "formation_energy_eV_per_atom": -0.724, "structure_is_from": "the Materials Project"}], "energy_above_that_mixture_meV_per_atom": 72}, "structure": {"cell": {"a": 13.179, "b": 7.005, "c": 7.107, "beta": 123.37}, "sites": [["Tl", "4i", 0.2461, 0, 0.7957], ["Mo", "2a", 0, 0, 0], ["I", "4i", 0.2525, 0, 0.3082], ["Cl", "8j", 0.0221, 0.2391, 0.7874]], "relaxed_in": "r²SCAN+U+rVV10 (U = 2.7 eV on Mo)", "before_relaxation": {"source": "a calculated one from the Alexandria database", "space_group": "C2/m", "cell": {"a": 13.336, "b": 7.209, "c": 7.395, "beta": 122.76}, "sites": [["Tl", "4i", 0.2517, 0, 0.8089], ["Mo", "2a", 0, 0, 0], ["I", "4i", 0.2442, 0, 0.3133], ["Cl", "8j", 0.0323, 0.2337, 0.8076]]}}, "notes_on_the_results": {"notes": ["Through its 4 I and 4 Cl, Tl shares faces with 2 Tl and 1 Mo, edges with 2 Tl and 2 Mo, and corners with 4 Tl and 1 Mo. Through its 2 I and 4 Cl, Mo shares faces with 2 Tl, edges with 4 Tl, and corners with 2 Tl.", "Occupations of the d shells' natural orbitals, out of 1 for each spin, with U = 2.7 eV on Mo: Mo, majority 0.99 × 2, 0.48, 0.46, 0.30 and minority 0.42, 0.39, 0.19, 0.14 × 2.", "The electrons with a U may settle in several states, and this is the lowest that a search found in this cell.", "Spin–orbit coupling changes the gap by at most a third, and on average narrows the direct gaps by under a third of the least one, so the bands are taken not to be inverted by it.", "The gap in r²SCAN+U+rVV10 may be too narrow, but a U on Mo or W can also open a gap in a crystal that is really a metal."]}, "run_times": {"relaxation_and_ground_state": ["The learned potential PET-MAD, first guess at the structure, which DFT may not use (9 atoms): 10 s on 4 vCPUs (AMD EPYC).", "Our DFT code, r²SCAN+U+rVV10 single point, 8 runs: from 14 s (9 atoms, 48 k-points, light settings) to 34 s (9 atoms, 48 k-points, spin-polarised) on 4 vCPUs (Intel Xeon), summing to 3.2 min.", "Our DFT code, r²SCAN+U+rVV10 single point, 6 runs (spin-polarised): from 7 s (18 atoms, 24 k-points, light settings) to 22 s (9 atoms, 6×6×6 k-mesh) on 16 vCPUs, summing to 68 s.", "Our DFT code, r²SCAN+U+rVV10 search for the lowest filling of the orbitals, 2 runs (spin-polarised, light settings): 48 s (18 atoms, 4 k-points) and 5.2 min (9 atoms, 2×2×2 k-mesh) on 4 vCPUs (Intel Xeon).", "Our DFT code, r²SCAN+U+rVV10 relaxation, 3 runs (spin-polarised): from 17 s (9 atoms, 144 k-points, 2 steps) to 30 s (9 atoms, 72 k-points, 7 steps) on 16 vCPUs (Intel Xeon), summing to 75 s.", "Our DFT code, r²SCAN+U+rVV10 single point with band energies, 3 runs (18 atoms, spin-polarised): from 14 s (24 k-points, bands at 11 k-points) to 64 s (72 k-points, bands at 91 k-points) on 16 vCPUs (Intel Xeon), summing to 1.7 min.", "Our DFT code, r²SCAN+U+rVV10+SOC single point with band energies, 2 runs (18 atoms, 24 k-points): 55 s (bands at 11 k-points) and 56 s (with a search for the band edges over many further k-points) on 16 vCPUs (Intel Xeon).", "Together these used 2.2 vCPU-hours."]}}